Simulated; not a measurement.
{"material": "amorphous SiO₂/largely crystalline HfO₂ with an oxide layer of 75% Ta and 25% V", "family": "dipole layers between amorphous silica and largely crystalline hafnia", "design": {"dopant": "Ta", "codopant": "V", "share": 25}, "added_cations_1e14_per_cm2": {"Ta": 5.44, "V": 1.81}, "method": "Learned potentials made this structure. NEP89 quenched the two films, and PET-MAD relaxed them, and then, with every mass set to 25 u, melted the middle of the stack at 5000 K, held it at 3200 K for 4.5 ps, cooled it to 1400 K in 9 ps and then to 100 K, and relaxed it. r²SCAN at 500 eV (PAW, Γ point, dipole correction) then relaxed it for up to 12 steps, towards 0.12 eV/Å. Atoms tagged 0 stayed where the potentials put them, and those tagged 2 moved as one body. The undoped stacks' and crystalline oxides' values were calculated beforehand in the DFT code, with the same PAW files. A threshold shift is the vacuum step of a blank, which is the same stack with a layer of HfO₂, less this stack's.", "check_against_measurements": "This method missed its check: for six elements, differences between mean shifts were 0.32 V off, where 0.25 was allowed and predicting no change gives 0.44. That supports a large change's direction, and not its size. The other quantities are unchecked. No measured shift was compared for V.", "limits": "There is no silicon channel, gate metal or fixed charge, and the layer was put at the interface by hand. The potentials have no explicit long-range electrostatics. PET-MAD's energies favour large dipoles more than r²SCAN's do, so it probably exaggerates differences between layers. The slab's free faces can set its gap. The melt's height is fixed by an assumed volume for each oxide, which the added thickness mostly repeats.", "note": "This is one small glass. Its step scatters from glass to glass by 0.6 to 1.2 V, depending on the layer, so only the mean of many is a prediction. A state's shares are as the DFT code divides it among the atoms, and another division would give other shares.", "zero_of_the_shifts": "The blank only adds HfO₂ to HfO₂, which should shift nothing, yet its vacuum step lies 0.26 ± 0.05 V from that of the stack with no layer, for an unknown cause. So the zero of these shifts is unsure by about that much, and those from the blank were mostly more negative than the measured ones. This layer's mean shift is negative from the blank and positive from the stack with no layer, so the calculation doesn't show which way it moves a threshold.", "threshold_shift_of_all_cells_V": {"mean": -0.199, "standard_error": 0.051, "cells": 126, "mean_from_the_stack_with_no_layer": 0.058}, "r2SCAN": {"vacuum_step_hafnia_less_silica_eV": -1.736, "slab_gap_eV": 2.535, "highest_filled_state_shares": {"O": 0.94, "Si": 0.0, "Hf": 0.05, "Ta": 0.0, "V": 0.0}, "lowest_empty_state_shares": {"O": 0.27, "Si": 0.0, "Hf": 0.04, "Ta": 0.0, "V": 0.69}, "threshold_shift_V": 0.397, "largest_force_left_eV_per_angstrom": 0.106, "dopants": {"Ta": {"effective_coordination_number": 4.71, "oxygen_bond_angstrom": 1.907, "share_of_its_oxygens_on_Si": 0.32, "share_of_its_oxygens_on_Hf": 0.44}, "V": {"effective_coordination_number": 3.93, "oxygen_bond_angstrom": 1.716, "share_of_its_oxygens_on_Si": 0.12, "share_of_its_oxygens_on_Hf": 0.75}}, "Si_O_Si_bridges": 43, "oxygens_on_one_Si": 10, "O_O_bonds": 0}, "structure_from_the_learned_potentials": {"cell_angstrom": [10.5, 10.5, 30.0], "elements": "O Si O O O O Si O O O Si O O O Si O O Si O Si O Si O O O Si O Si Si O Si Si O O O O Si O O O O O Si O O O O O Si Si Si Si O O O O O O O O Si O O Si Si Si O O Si O Si O Hf O O O Hf Hf Hf O O O Hf Hf O O O Hf Hf O O Hf O O O O Hf O O Hf Hf Hf O O O O O O Hf O Hf O O O O O Hf O Hf Hf O Hf O Hf O O O O O O Hf O Hf O O O O O Hf Hf O O O O O Ta V O Ta Ta Ta O O O O O O O O O O O O O O O Ta O O O V Ta", "tags": "1010111101100101101110101000101111011100001000010010101001000001011011002222222111221221121211111221122211222111212121212121212122112212121112111111111111111111111111111111", "positions_angstrom": [[7.432, 3.182, 16.292], [9.276, 6.598, 8.856], [1.026, 10.219, 9.909], [2.996, 5.014, 5.139], [6.848, 1.741, 11.39], [8.938, 7.142, 12.954], [9.733, 4.43, 12.262], [0.352, 0.616, 12.421], [1.563, 6.036, 6.87], [8.688, 6.417, 10.308], [10.385, 10.433, 11.028], [9.256, 2.443, 7.424], [2.486, 1.594, 8.863], [7.639, 9.371, 12.937], [8.118, 1.306, 7.313], [9.191, 0.841, 10.423], [3.372, 5.381, 12.347], [5.619, 5.34, 8.41], [3.101, 0.426, 11.253], [2.569, 0.246, 9.775], [8.183, 4.908, 12.243], [3.418, 9.474, 7.393], [1.172, 2.482, 14.263], [8.483, 7.932, 8.338], [4.776, 1.368, 13.091], [4.455, 5.193, 5.842], [5.246, 6.572, 5.48], [1.819, 4.564, 6.206], [6.205, 2.558, 15.427], [4.248, 5.209, 7.5], [9.167, 8.738, 13.016], [1.22, 3.772, 10.222], [3.096, 9.421, 16.186], [0.01, 4.68, 10.851], [0.328, 7.123, 8.802], [6.694, 7.275, 11.633], [6.603, 8.902, 11.714], [2.727, 4.376, 10.084], [0.644, 3.569, 8.711], [4.739, 2.2, 7.556], [10.146, 8.079, 6.428], [4.772, 8.794, 6.817], [8.066, 6.455, 11.773], [6.522, 4.073, 7.891], [7.016, 1.912, 6.279], [3.622, 9.763, 8.996], [6.17, 6.789, 7.938], [7.081, 9.772, 10.428], [5.922, 2.996, 6.8], [5.887, 7.631, 6.564], [7.578, 0.809, 10.256], [8.675, 8.676, 6.912], [10.14, 9.078, 14.266], [8.685, 10.321, 6.961], [1.426, 2.706, 11.466], [0.257, 4.085, 6.103], [2.465, 3.141, 6.728], [0.268, 6.336, 18.81], [2.119, 8.528, 7.246], [7.323, 1.287, 8.727], [10.026, 3.853, 7.557], [3.101, 0.407, 6.66], [5.366, 3.873, 5.54], [4.046, 4.661, 10.997], [0.922, 7.451, 7.309], [5.829, 2.428, 12.459], [4.923, 3.478, 11.646], [9.201, 5.213, 7.957], [0.602, 2.149, 12.8], [5.131, 5.355, 9.97], [3.167, 1.871, 7.408], [7.318, 8.254, 6.074], [9.712, 2.395, 23.331], [8.357, 9.398, 24.792], [3.106, 5.894, 24.802], [8.356, 5.894, 24.793], [9.725, 5.893, 23.325], [7.055, 4.142, 24.431], [9.724, 9.396, 23.323], [9.728, 5.72, 21.125], [2.132, 7.364, 14.104], [8.455, 1.156, 18.824], [1.81, 7.644, 24.432], [7.062, 7.645, 24.423], [7.994, 9.388, 17.275], [8.298, 0.658, 22.842], [5.907, 2.396, 24.86], [5.102, 9.76, 16.175], [6.368, 7.78, 20.871], [3.048, 4.137, 22.851], [6.469, 2.975, 13.86], [1.802, 0.646, 24.439], [2.103, 5.604, 20.368], [4.457, 9.003, 21.135], [6.882, 5.916, 21.258], [5.652, 7.562, 19.068], [3.021, 7.556, 20.58], [0.654, 2.395, 24.861], [5.577, 4.142, 23.047], [4.916, 0.522, 20.094], [3.586, 4.148, 20.722], [4.472, 5.895, 23.329], [0.329, 4.142, 23.048], [5.917, 5.9, 24.851], [2.265, 10.003, 13.737], [9.899, 2.153, 21.195], [3.061, 7.647, 22.847], [5.576, 0.649, 23.047], [4.46, 2.396, 23.338], [2.89, 0.339, 20.012], [1.176, 1.056, 20.857], [3.802, 4.106, 18.705], [5.918, 9.393, 24.853], [5.867, 7.984, 16.483], [5.587, 7.646, 23.035], [6.004, 1.007, 15.756], [7.055, 0.647, 24.43], [4.546, 10.137, 18.232], [4.472, 9.396, 23.331], [2.484, 10.379, 17.992], [3.098, 2.398, 24.82], [9.939, 7.75, 20.5], [8.299, 4.136, 22.843], [0.618, 4.405, 19.701], [0.665, 5.898, 24.856], [1.813, 2.961, 20.582], [3.106, 9.398, 24.803], [6.654, 10.039, 20.587], [0.328, 0.649, 23.048], [3.047, 0.658, 22.852], [7.838, 4.35, 20.679], [1.313, 8.373, 20.835], [1.804, 4.142, 24.438], [8.349, 2.396, 24.811], [4.426, 2.337, 21.176], [0.339, 7.645, 23.038], [6.824, 4.51, 18.8], [8.312, 7.647, 22.838], [8.2, 0.88, 20.723], [9.586, 0.184, 17.626], [9.57, 9.645, 21.219], [0.664, 9.392, 24.854], [2.435, 8.148, 18.527], [0.297, 5.207, 13.27], [9.852, 9.01, 11.56], [1.428, 8.985, 15.068], [4.253, 2.85, 17.645], [0.841, 9.97, 16.626], [0.677, 3.296, 16.134], [3.952, 10.234, 12.856], [8.13, 4.441, 17.489], [2.165, 4.662, 15.319], [1.178, 3.775, 17.9], [4.356, 6.021, 21.229], [9.219, 4.046, 19.039], [0.857, 7.364, 16.259], [8.026, 6.294, 17.11], [2.939, 1.758, 17.278], [5.31, 1.983, 18.577], [10.211, 8.745, 18.572], [5.015, 9.125, 11.753], [9.648, 2.897, 12.704], [4.917, 3.374, 16.093], [7.13, 2.517, 20.931], [4.858, 9.41, 14.275], [0.666, 0.614, 18.999], [7.146, 7.81, 17.825], [8.065, 7.793, 19.679], [10.15, 1.787, 16.527], [9.771, 4.442, 16.164], [0.861, 7.639, 17.91], [2.06, 5.57, 13.748]]}, "structure_after_r2SCAN": {"cell_angstrom": [10.5, 10.5, 30.0], "elements": "O Si O O O O Si O O O Si O O O Si O O Si O Si O Si O O O Si O Si Si O Si Si O O O O Si O O O O O Si O O O O O Si Si Si Si O O O O O O O O Si O O Si Si Si O O Si O Si O Hf O O O Hf Hf Hf O O O Hf Hf O O O Hf Hf O O Hf O O O O Hf O O Hf Hf Hf O O O O O O Hf O Hf O O O O O Hf O Hf Hf O Hf O Hf O O O O O O Hf O Hf O O O O O Hf Hf O O O O O Ta V O Ta Ta Ta O O O O O O O O O O O O O O O Ta O O O V Ta", "tags": "1010111101100101101110101000101111011100001000010010101001000001011011002222222111221221121211111221122211222111212121212121212122112212121112111111111111111111111111111111", "positions_angstrom": [[7.692, 3.006, 16.119], [9.276, 6.598, 8.856], [1.108, 10.176, 9.922], [2.996, 5.014, 5.139], [6.911, 1.566, 11.37], [9.082, 7.091, 12.934], [9.883, 4.417, 12.334], [0.401, 0.555, 12.416], [1.563, 6.036, 6.87], [8.699, 6.355, 10.302], [10.449, 10.395, 11.009], [9.256, 2.443, 7.424], [2.486, 1.594, 8.863], [7.786, 9.333, 12.916], [8.118, 1.306, 7.313], [9.281, 0.817, 10.37], [3.488, 5.187, 12.344], [5.619, 5.34, 8.41], [3.221, 0.48, 11.22], [2.612, 0.261, 9.777], [8.322, 4.862, 12.289], [3.418, 9.474, 7.393], [1.478, 2.429, 14.111], [8.483, 7.932, 8.338], [4.839, 1.359, 13.122], [4.455, 5.193, 5.842], [5.246, 6.572, 5.48], [1.819, 4.564, 6.206], [6.448, 2.399, 15.274], [4.248, 5.209, 7.5], [9.309, 8.686, 12.989], [1.277, 3.744, 10.192], [3.317, 9.32, 15.995], [0.158, 4.69, 10.922], [0.328, 7.123, 8.802], [6.783, 7.227, 11.708], [6.753, 8.86, 11.685], [2.803, 4.302, 10.04], [0.644, 3.569, 8.711], [4.739, 2.2, 7.556], [10.146, 8.079, 6.428], [4.772, 8.794, 6.817], [8.157, 6.396, 11.799], [6.522, 4.073, 7.891], [7.016, 1.912, 6.279], [3.622, 9.763, 8.996], [6.17, 6.789, 7.938], [7.296, 9.647, 10.368], [5.922, 2.996, 6.8], [5.887, 7.631, 6.564], [7.67, 0.717, 10.208], [8.675, 8.676, 6.912], [10.323, 8.986, 14.222], [8.685, 10.321, 6.961], [1.461, 2.577, 11.324], [0.257, 4.085, 6.103], [2.465, 3.141, 6.728], [0.506, 6.188, 18.63], [2.119, 8.528, 7.246], [7.323, 1.287, 8.727], [10.026, 3.853, 7.557], [3.101, 0.407, 6.66], [5.366, 3.873, 5.54], [4.125, 4.552, 10.955], [0.922, 7.451, 7.309], [5.917, 2.333, 12.388], [5.048, 3.351, 11.502], [9.201, 5.213, 7.957], [0.741, 2.086, 12.728], [5.168, 5.353, 9.973], [3.167, 1.871, 7.408], [7.318, 8.254, 6.074], [9.92, 2.193, 23.134], [8.565, 9.196, 24.595], [3.315, 5.692, 24.604], [8.565, 5.692, 24.596], [9.933, 5.691, 23.127], [7.264, 3.94, 24.233], [9.933, 9.194, 23.126], [9.944, 5.516, 20.934], [2.446, 7.236, 14.024], [8.702, 0.984, 18.635], [2.018, 7.442, 24.234], [7.27, 7.443, 24.226], [8.115, 9.231, 17.121], [8.507, 0.456, 22.644], [6.115, 2.195, 24.662], [5.348, 9.603, 16.009], [6.53, 7.517, 20.672], [3.257, 3.935, 22.653], [6.661, 2.887, 13.724], [2.01, 0.444, 24.241], [2.314, 5.424, 20.203], [4.648, 8.814, 20.941], [7.097, 5.68, 21.087], [5.816, 7.332, 18.865], [3.205, 7.366, 20.386], [0.863, 2.193, 24.664], [5.786, 3.94, 22.849], [5.125, 0.336, 19.909], [3.797, 3.953, 20.53], [4.681, 5.693, 23.132], [0.537, 3.94, 22.851], [6.125, 5.698, 24.654], [2.393, 9.845, 13.569], [10.11, 1.972, 21.0], [3.269, 7.445, 22.65], [5.785, 0.447, 22.85], [4.668, 2.194, 23.141], [3.106, 0.164, 19.833], [1.372, 0.847, 20.659], [4.036, 3.956, 18.526], [6.126, 9.191, 24.656], [6.051, 7.79, 16.276], [5.796, 7.444, 22.838], [6.28, 0.839, 15.574], [7.264, 0.446, 24.233], [4.771, 9.954, 18.051], [4.68, 9.194, 23.134], [2.699, 10.206, 17.824], [3.306, 2.196, 24.622], [10.119, 7.562, 20.295], [8.508, 3.934, 22.645], [0.816, 4.228, 19.597], [0.874, 5.696, 24.658], [2.031, 2.763, 20.411], [3.314, 9.196, 24.606], [6.851, 9.842, 20.366], [0.537, 0.447, 22.85], [3.256, 0.456, 22.655], [8.046, 4.121, 20.478], [1.502, 8.199, 20.636], [2.012, 3.94, 24.24], [8.557, 2.195, 24.613], [4.638, 2.156, 20.982], [0.547, 7.443, 22.841], [7.052, 4.324, 18.614], [8.52, 7.445, 22.64], [8.4, 0.66, 20.525], [9.778, -0.027, 17.438], [9.776, 9.463, 21.023], [0.873, 9.19, 24.657], [2.624, 7.986, 18.341], [0.453, 5.165, 13.357], [9.954, 8.951, 11.516], [1.658, 8.789, 14.922], [4.454, 2.687, 17.469], [1.052, 9.583, 16.603], [0.968, 3.094, 16.046], [4.094, 10.202, 12.763], [8.37, 4.282, 17.306], [2.443, 4.501, 15.332], [1.399, 3.57, 17.818], [4.585, 5.849, 21.027], [9.441, 3.883, 18.865], [1.065, 7.116, 16.075], [8.246, 6.129, 16.901], [3.125, 1.602, 17.091], [5.508, 1.795, 18.378], [10.317, 8.543, 18.425], [5.182, 9.191, 11.602], [9.813, 2.877, 12.753], [5.156, 3.199, 15.945], [7.331, 2.29, 20.742], [5.039, 9.3, 14.109], [0.87, 0.405, 18.815], [7.315, 7.613, 17.636], [8.224, 7.575, 19.502], [10.491, 1.515, 16.321], [10.038, 4.207, 16.052], [1.038, 7.511, 17.708], [2.248, 5.417, 13.779]]}, "run_times": ["melt and quench of 2 cells with the learned potential PET-MAD, 64 runs (172 atoms): 2,149 to 5,078 s each on 4 vCPUs (AMD EPYC, Intel Xeon).", "r²SCAN relaxation, 128 runs (172 atoms): 144 to 738 s each on 16 vCPUs (AMD EPYC, Intel Xeon).", "HSE06 single point, 4 runs (172 atoms): 580 to 1,245 s each on 16 vCPUs (AMD EPYC, Intel Xeon)."]}